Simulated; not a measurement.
{"formula": "RbBaPaS4", "space_group": "I4mm", "property": "refractive index and optical absorption", "method": {"name": "r²SCAN+rVV10 by independent particles, moved to HSE06's gap, without excitons, local fields, phonons or spin–orbit coupling", "program": "dft", "known_error": "In our tests on 54 crystals with direct gaps over 1.2 eV, it missed the refractive index measured below the gap by 3% on average, while Abbe numbers were about a quarter too high, and absorption near the edge was often only half the measured."}, "notes": ["If p, d or f levels of Pa form a band edge, spin–orbit coupling mixes them, which can brighten a weak or forbidden transition, though not one that parity forbids, and can shrink the spread between polarisations. r²SCAN+rVV10 misplaces the f levels of Pa, so the transitions from or to them are unreliable.", "The onsets share the error of HSE06's gap. In our three tests on gaps that end in an empty f level, HSE06 without spin–orbit coupling lay 0 to 1.1 eV above the measured optical gap.", "Coordinates of k are in the reciprocal axes of the conventional cell.", "The remaining notes are on the crystal's structure and ground state.", "Few compounds of Pa have been made, so a missing competing phase is likelier than usual.", "The gap in r²SCAN+rVV10 is typically 20 to 30% too narrow, by our tests.", "With spin–orbit coupling a gap in r²SCAN+rVV10 is usually too narrow, so it needn't be nearer the real one than the gap without."], "caution": "Some of these results are doubtful; see the notes after them.", "values": {"refractive_index_at_long_wavelengths": 2.27, "electronic_permittivity": 5.14, "refractive_index_at_589_nm": 2.45, "refractive_index_at_589_nm_by_polarisation": {"across c": 2.45, "along c": 2.47}, "birefringence_at_long_wavelengths": 0.044, "birefringence_at_589_nm": 0.018, "abbe_number": null, "onset_of_direct_absorption_at_1_per_μm_eV": 2.79, "onset_above_band_gap_eV": 0.7, "onset_of_direct_absorption_at_10_per_μm_eV": 3.05, "direct_absorption_at_589_nm_per_μm": 0, "efficiency_of_an_ideal_solar_cell_0.5_μm_thick_by_direct_absorption_percent": 5.9}, "structure": {"cell": {"a": 5.232, "c": 15.962}, "sites": [["Rb", "2a", 0, 0, 0], ["Ba", "2a", 0, 0, 0.2844], ["Pa", "2a", 0, 0, 0.6394], ["S", "2a", 0, 0, 0.4795], ["S", "2a", 0, 0, 0.8015], ["S", "4b", 0, 0.5, 0.1496]], "relaxed_in": "r²SCAN+rVV10", "starting_structure": "a calculated one from the Alexandria database"}, "ground_state": {"method": "r²SCAN+rVV10", "program": "dft", "energy_above_hull_meV_per_atom": 22, "magnetic_order": "none"}, "notes_on_the_results": {"notes": ["Every transition is moved up by 0.82 eV, which makes the least direct gap 2.56 eV, as in HSE06. The band gap in HSE06 is 2.10 eV, and without phonons nothing is absorbed between the two.", "The transition across r²SCAN+rVV10's least direct gap, at the zone-boundary point k = (0.5, 0.5, 0), is weak: its Kane energy 2|p|²/m is 0.04 eV, as a mean over polarisations (0.00 across c and 0.12 along c). That is summed over the 2 transitions within about 0.03 eV of the lowest. The first transition at that point whose mean Kane energy is 1 eV or more lies 0.57 eV higher.", "Some polarisation reaches 1 per μm at 2.79 eV, and at 2.92 eV all of them do, a spread of 0.14 eV. By axis, it is first reached at 2.79 eV across c and 2.92 eV along c.", "Up to 10 eV, the mean ε₂, smoothed by 0.1 eV, has peaks of 4.9 at 3.5 eV, 3.9 at 4.7 eV, 7.7 at 5.7 eV and 4.3 at 9.2 eV.", "The mean index rises by 0.2141 from 656 to 486 nm, for an Abbe number of 6.8, which doesn't count, since the crystal absorbs at or near those wavelengths.", "Sunlight (AM1.5G) offers 12.6 mA/cm² above the band gap of 2.10 eV, of which a film 500 nm thick on a mirror, with no reflection at its front, absorbs 3.7 by direct transitions. With only the radiative loss of a perfect absorber with that gap, a film's efficiency would be 5.9%. With so indirect a gap a real film also absorbs with a phonon's help, as silicon does, and could be far more efficient.", "Spin–orbit coupling, which is left out, narrows the least direct gap by 0.20 eV, and may move the onsets by as much."]}, "run_times": {"this_property": ["HSE06 single point with band energies (7 atoms, 75 k-points, bands at 5 k-points): 1.8 min on 16 vCPUs (Intel Xeon).", "r²SCAN+rVV10 single point with independent-particle optics (7 atoms, 72 k-points, 84 bands, k·p interpolation between the k-points): 38 s on 4 vCPUs (Intel Xeon).", "r²SCAN+rVV10 single point with independent-particle optics (7 atoms, 72 k-points, 1 k-point for the optics, 32 empty bands): 29 s on 4 vCPUs (Intel Xeon).", "Together these used 33 vCPU-minutes."]}}